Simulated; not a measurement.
{"material": "amorphous Y₀.₇Ca₀.₃O₁.₃₅ on GaN", "family": "amorphous insulators on GaN and silicon carbide", "design": {"channel": "GaN", "host": "Y", "guest": "Ca", "share": 0.3, "nitrogen": 0}, "what": "one periodic stack of amorphous Y₀.₇Ca₀.₃O₁.₃₅ and GaN(0001), with two interfaces", "formula": "Ca14Ga120Y32H18N120O71", "method": "Quenched from the melt with the learned potential PET-MAD, and partly relaxed in r²SCAN with the channel's inner planes held. The barriers use this stack's line-up, HSE06 edges for the channel, and dielectric-dependent PBE0 edges for the vibrating glass. The channel is two mirrored halves, whose backs are capped with hydrogen and face each other across a gap.", "check_against_measurements": {"summary": "Barriers for holes were compared with 18 photoemission values from three groups, mostly of simple oxides on GaN. A change of insulator within one group's values was 0.63 eV off, against 1.03 eV for predicting no change, but among the metal oxides alone it was hardly better than predicting no change. Barriers for electrons failed the same check (1.6 eV off, no better than no change), and oxynitrides, the interface's own dipole and the other properties are unchecked.", "properties": {"barrier for holes": {"bar": "missed, with an error in a change of 0.63 eV, where 0.5 was allowed and predicting no change gives 1.03", "least_change_taken_as_resolved": "0.65 eV"}}, "failed": {"barrier for electrons": "an error in a change of 1.63 eV, against a bar of 0.50 and 1.60 for predicting no change"}}, "known_limit": "Against 12 measured cases on GaN and SiC, ten of this method's conduction edges were within about 0.8 eV, as often high as low. MgO's was about 3 eV too low, and that of an oxide of Al and Ti 1.5 eV too high. So a change in the barrier for electrons between insulators was no better than predicting none.", "caveats": ["By our own rule, a cell is partly crystallised if its cations' strongest Bragg peak is over half a perfect crystal's. Glassy ones have 0.15 to 0.4 of it, and some lie between.", "The hybrid's gaps of these glasses can miss those of real films by about 2 eV either way. Silica's is 9.9 eV against a measured 8.9 (Afanas'ev and Stesmans, 2000), and MgO's barriers on GaN are 2.3 eV for holes and 0.1 for electrons, against a measured 1.2 and 2.8 (Supardan and colleagues, 2019)."], "quench_ps": 13.8, "partly_crystallised": false, "strongest_bragg_peak_of_the_cations": 0.349, "barriers_ev": {"electrons": 1.721, "holes": 0.662}, "r2scan_gap_at_one_k_point_ev": 1.783, "largest_force_left_ev_angstrom": 0.09, "structure_from_learned_potential": {"lattice_angstrom": [[9.567, 5.524, 0.0], [-9.567, 5.524, 0.0], [0.0, 0.0, 48.167]], "sites_fractional": [["Ga", 0.0011, 0.4985, 0.5837], ["Ga", 0.1691, 0.8394, 0.5819], ["Ga", 0.9997, 0.0007, 0.5737], ["Ga", 0.1658, 0.3325, 0.5837], ["Ga", 0.3336, 0.6674, 0.5754], ["Ga", 0.3387, 0.1695, 0.581], ["Ga", 0.5022, 0.5054, 0.5827], ["Ga", 0.6687, 0.8358, 0.5844], ["Ga", 0.4998, 0.0013, 0.5838], ["Ga", 0.667, 0.3353, 0.5868], ["Ga", 0.8309, 0.6673, 0.5841], ["Ga", 0.8332, 0.1676, 0.5826], ["N", 0.1662, 0.669, 0.5692], ["N", 0.336, 0.0015, 0.5684], ["N", 0.1687, 0.1684, 0.5686], ["N", 0.3307, 0.4985, 0.5688], ["N", 0.5021, 0.8351, 0.5695], ["N", 0.504, 0.3391, 0.5695], ["N", 0.6687, 0.6712, 0.5694], ["N", 0.8319, 0.0002, 0.5683], ["N", 0.6658, 0.1682, 0.5702], ["N", 0.835, 0.5017, 0.5708], ["N", 0.9986, 0.8322, 0.5685], ["N", 0.0015, 0.3338, 0.5693], ["Ga", 0.1646, 0.6663, 0.528], ["Ga", 0.3343, 0.0002, 0.5284], ["Ga", 0.1691, 0.169, 0.5275], ["Ga", 0.3333, 0.4981, 0.5279], ["Ga", 0.5023, 0.8357, 0.5282], ["Ga", 0.5023, 0.3348, 0.5291], ["Ga", 0.6673, 0.6675, 0.5291], ["Ga", 0.8308, 0.0, 0.5276], ["Ga", 0.6662, 0.1679, 0.5296], ["Ga", 0.8325, 0.4993, 0.5298], ["Ga", 0.9991, 0.8306, 0.5276], ["Ga", 0.0002, 0.3335, 0.5289], ["N", 0.0, 0.5, 0.5153], ["N", 0.1667, 0.8333, 0.5153], ["N", 0.0, 0.0, 0.5153], ["N", 0.1667, 0.3333, 0.5153], ["N", 0.3333, 0.6667, 0.5153], ["N", 0.3333, 0.1667, 0.5153], ["N", 0.5, 0.5, 0.5153], ["N", 0.6667, 0.8333, 0.5153], ["N", 0.5, 0.0, 0.5153], ["N", 0.6667, 0.3333, 0.5153], ["N", 0.8333, 0.6667, 0.5153], ["N", 0.8333, 0.1667, 0.5153], ["Ga", 0.0, 0.5, 0.4747], ["Ga", 0.1667, 0.8333, 0.4747], ["Ga", 0.0, 0.0, 0.4747], ["Ga", 0.1667, 0.3333, 0.4747], ["Ga", 0.3333, 0.6667, 0.4747], ["Ga", 0.3333, 0.1667, 0.4747], ["Ga", 0.5, 0.5, 0.4747], ["Ga", 0.6667, 0.8333, 0.4747], ["Ga", 0.5, 0.0, 0.4747], ["Ga", 0.6667, 0.3333, 0.4747], ["Ga", 0.8333, 0.6667, 0.4747], ["Ga", 0.8333, 0.1667, 0.4747], ["N", 0.1667, 0.6667, 0.4614], ["N", 0.3333, 1.0, 0.4614], ["N", 0.1667, 0.1667, 0.4614], ["N", 0.3333, 0.5, 0.4614], ["N", 0.5, 0.8333, 0.4614], ["N", 0.5, 0.3333, 0.4614], ["N", 0.6667, 0.6667, 0.4614], ["N", 0.8333, 1.0, 0.4614], ["N", 0.6667, 0.1667, 0.4614], ["N", 0.8333, 0.5, 0.4614], ["N", 0.0, 0.8333, 0.4614], ["N", 1.0, 0.3333, 0.4614], ["Ga", 0.1667, 0.6667, 0.4207], ["Ga", 0.3333, 1.0, 0.4207], ["Ga", 0.1667, 0.1667, 0.4207], ["Ga", 0.3333, 0.5, 0.4207], ["Ga", 0.5, 0.8333, 0.4207], ["Ga", 0.5, 0.3333, 0.4207], ["Ga", 0.6667, 0.6667, 0.4207], ["Ga", 0.8333, 1.0, 0.4207], ["Ga", 0.6667, 0.1667, 0.4207], ["Ga", 0.8333, 0.5, 0.4207], ["Ga", 0.0, 0.8333, 0.4207], ["Ga", 1.0, 0.3333, 0.4207], ["N", 0.0, 0.5, 0.4075], ["N", 0.1667, 0.8333, 0.4075], ["N", 0.0, 0.0, 0.4075], ["N", 0.1667, 0.3333, 0.4075], ["N", 0.3333, 0.6667, 0.4075], ["N", 0.3333, 0.1667, 0.4075], ["N", 0.5, 0.5, 0.4075], ["N", 0.6667, 0.8333, 0.4075], ["N", 0.5, 0.0, 0.4075], ["N", 0.6667, 0.3333, 0.4075], ["N", 0.8333, 0.6667, 0.4075], ["N", 0.8333, 0.1667, 0.4075], ["Ga", 0.0, 0.5, 0.3668], ["Ga", 0.1667, 0.8333, 0.3668], ["Ga", 0.0, 0.0, 0.3668], ["Ga", 0.1667, 0.3333, 0.3668], ["Ga", 0.3333, 0.6667, 0.3668], ["Ga", 0.3333, 0.1667, 0.3668], ["Ga", 0.5, 0.5, 0.3668], ["Ga", 0.6667, 0.8333, 0.3668], ["Ga", 0.5, 0.0, 0.3668], ["Ga", 0.6667, 0.3333, 0.3668], ["Ga", 0.8333, 0.6667, 0.3668], ["Ga", 0.8333, 0.1667, 0.3668], ["N", 0.1667, 0.6667, 0.3535], ["N", 0.3333, 1.0, 0.3535], ["N", 0.1667, 0.1667, 0.3535], ["N", 0.3333, 0.5, 0.3535], ["N", 0.5, 0.8333, 0.3535], ["N", 0.5, 0.3333, 0.3535], ["N", 0.6667, 0.6667, 0.3535], ["N", 0.8333, 1.0, 0.3535], ["N", 0.6667, 0.1667, 0.3535], ["N", 0.8333, 0.5, 0.3535], ["N", 0.0, 0.8333, 0.3535], ["N", 1.0, 0.3333, 0.3535], ["H", 0.3333, 1.0, 0.3324], ["H", 0.1667, 0.1667, 0.3324], ["H", 0.3333, 0.5, 0.3324], ["H", 0.5, 0.8333, 0.3324], ["H", 0.6667, 0.6667, 0.3324], ["H", 0.6667, 0.1667, 0.3324], ["H", 0.8333, 0.5, 0.3324], ["H", 0.0, 0.8333, 0.3324], ["H", 1.0, 0.3333, 0.3324], ["Ga", 0.0009, 0.499, 0.0087], ["Ga", 0.1554, 0.8302, 0.9984], ["Ga", 0.007, 0.0186, 0.9995], ["Ga", 0.1685, 0.3386, 0.9964], ["Ga", 0.3405, 0.677, 0.9986], ["Ga", 0.3367, 0.1629, 1.0], ["Ga", 0.4892, 0.4922, 0.9985], ["Ga", 0.6801, 0.8347, 0.0011], ["Ga", 0.5021, 0.0034, 0.9984], ["Ga", 0.6666, 0.3358, 0.9974], ["Ga", 0.8258, 0.6618, 0.0008], ["Ga", 0.8236, 0.1618, 0.9997], ["N", 0.1681, 0.6697, 0.0127], ["N", 0.3285, 0.9906, 0.0129], ["N", 0.1755, 0.1779, 0.0128], ["N", 0.3287, 0.5047, 0.0123], ["N", 0.5094, 0.8391, 0.0124], ["N", 0.501, 0.3329, 0.0129], ["N", 0.6583, 0.6578, 0.0136], ["N", 0.8385, 0.0062, 0.0147], ["N", 0.6629, 0.1703, 0.0133], ["N", 0.834, 0.5, 0.0142], ["N", 0.9938, 0.8383, 0.0121], ["N", 0.9983, 0.3294, 0.0124], ["Ga", 0.1698, 0.6699, 0.0544], ["Ga", 0.3333, 0.9989, 0.0534], ["Ga", 0.1683, 0.1685, 0.0534], ["Ga", 0.3328, 0.5003, 0.053], ["Ga", 0.5019, 0.8349, 0.0532], ["Ga", 0.5004, 0.3335, 0.0533], ["Ga", 0.6646, 0.665, 0.0539], ["Ga", 0.8343, 0.0006, 0.0544], ["Ga", 0.6657, 0.1672, 0.0534], ["Ga", 0.8307, 0.4993, 0.0549], ["Ga", 0.9994, 0.8347, 0.0532], ["Ga", 0.0002, 0.3298, 0.0542], ["N", 0.0, 0.5, 0.0672], ["N", 0.1667, 0.8333, 0.0672], ["N", 0.0, 0.0, 0.0672], ["N", 0.1667, 0.3333, 0.0672], ["N", 0.3333, 0.6667, 0.0672], ["N", 0.3333, 0.1667, 0.0672], ["N", 0.5, 0.5, 0.0672], ["N", 0.6667, 0.8333, 0.0672], ["N", 0.5, 0.0, 0.0672], ["N", 0.6667, 0.3333, 0.0672], ["N", 0.8333, 0.6667, 0.0672], ["N", 0.8333, 0.1667, 0.0672], ["Ga", 0.0, 0.5, 0.1078], ["Ga", 0.1667, 0.8333, 0.1078], ["Ga", 0.0, 0.0, 0.1078], ["Ga", 0.1667, 0.3333, 0.1078], ["Ga", 0.3333, 0.6667, 0.1078], ["Ga", 0.3333, 0.1667, 0.1078], ["Ga", 0.5, 0.5, 0.1078], ["Ga", 0.6667, 0.8333, 0.1078], ["Ga", 0.5, 0.0, 0.1078], ["Ga", 0.6667, 0.3333, 0.1078], ["Ga", 0.8333, 0.6667, 0.1078], ["Ga", 0.8333, 0.1667, 0.1078], ["N", 0.1667, 0.6667, 0.1211], ["N", 0.3333, 1.0, 0.1211], ["N", 0.1667, 0.1667, 0.1211], ["N", 0.3333, 0.5, 0.1211], ["N", 0.5, 0.8333, 0.1211], ["N", 0.5, 0.3333, 0.1211], ["N", 0.6667, 0.6667, 0.1211], ["N", 0.8333, 1.0, 0.1211], ["N", 0.6667, 0.1667, 0.1211], ["N", 0.8333, 0.5, 0.1211], ["N", 0.0, 0.8333, 0.1211], ["N", 1.0, 0.3333, 0.1211], ["Ga", 0.1667, 0.6667, 0.1618], ["Ga", 0.3333, 1.0, 0.1618], ["Ga", 0.1667, 0.1667, 0.1618], ["Ga", 0.3333, 0.5, 0.1618], ["Ga", 0.5, 0.8333, 0.1618], ["Ga", 0.5, 0.3333, 0.1618], ["Ga", 0.6667, 0.6667, 0.1618], ["Ga", 0.8333, 1.0, 0.1618], ["Ga", 0.6667, 0.1667, 0.1618], ["Ga", 0.8333, 0.5, 0.1618], ["Ga", 0.0, 0.8333, 0.1618], ["Ga", 1.0, 0.3333, 0.1618], ["N", 0.0, 0.5, 0.175], ["N", 0.1667, 0.8333, 0.175], ["N", 0.0, 0.0, 0.175], ["N", 0.1667, 0.3333, 0.175], ["N", 0.3333, 0.6667, 0.175], ["N", 0.3333, 0.1667, 0.175], ["N", 0.5, 0.5, 0.175], ["N", 0.6667, 0.8333, 0.175], ["N", 0.5, 0.0, 0.175], ["N", 0.6667, 0.3333, 0.175], ["N", 0.8333, 0.6667, 0.175], ["N", 0.8333, 0.1667, 0.175], ["Ga", 0.0, 0.5, 0.2157], ["Ga", 0.1667, 0.8333, 0.2157], ["Ga", 0.0, 0.0, 0.2157], ["Ga", 0.1667, 0.3333, 0.2157], ["Ga", 0.3333, 0.6667, 0.2157], ["Ga", 0.3333, 0.1667, 0.2157], ["Ga", 0.5, 0.5, 0.2157], ["Ga", 0.6667, 0.8333, 0.2157], ["Ga", 0.5, 0.0, 0.2157], ["Ga", 0.6667, 0.3333, 0.2157], ["Ga", 0.8333, 0.6667, 0.2157], ["Ga", 0.8333, 0.1667, 0.2157], ["N", 0.1667, 0.6667, 0.229], ["N", 0.3333, 1.0, 0.229], ["N", 0.1667, 0.1667, 0.229], ["N", 0.3333, 0.5, 0.229], ["N", 0.5, 0.8333, 0.229], ["N", 0.5, 0.3333, 0.229], ["N", 0.6667, 0.6667, 0.229], ["N", 0.8333, 1.0, 0.229], ["N", 0.6667, 0.1667, 0.229], ["N", 0.8333, 0.5, 0.229], ["N", 0.0, 0.8333, 0.229], ["N", 1.0, 0.3333, 0.229], ["H", 0.3333, 1.0, 0.2501], ["H", 0.1667, 0.1667, 0.2501], ["H", 0.3333, 0.5, 0.2501], ["H", 0.5, 0.8333, 0.2501], ["H", 0.6667, 0.6667, 0.2501], ["H", 0.6667, 0.1667, 0.2501], ["H", 0.8333, 0.5, 0.2501], ["H", 0.0, 0.8333, 0.2501], ["H", 1.0, 0.3333, 0.2501], ["Y", 0.8765, 0.6849, 0.8703], ["O", 0.3271, 0.2375, 0.7285], ["O", 0.0305, 0.3646, 0.8394], ["O", 0.4868, 0.9838, 0.6219], ["Ca", 0.214, 0.778, 0.7634], ["Y", 0.5251, 0.4418, 0.7196], ["O", 0.0257, 0.969, 0.72], ["O", 0.2759, 0.54, 0.8898], ["Y", 0.8043, 0.948, 0.7052], ["O", 0.5428, 0.4605, 0.6733], ["O", 0.0161, 0.8847, 0.8446], ["O", 0.5012, 0.1097, 0.6786], ["O", 0.3706, 0.8942, 0.7263], ["O", 0.5293, 0.4488, 0.7696], ["Ca", 0.8304, 0.8961, 0.8234], ["O", 0.7149, 0.0262, 0.9075], ["O", 0.7274, 0.6375, 0.728], ["O", 0.6656, 0.3373, 0.6242], ["O", 0.3414, 0.1693, 0.6187], ["Y", 0.9307, 0.8467, 0.9467], ["O", 0.7956, 0.1376, 0.9628], ["O", 0.1566, 0.349, 0.9573], ["O", 0.4179, 0.4469, 0.8456], ["O", 0.4392, 0.3915, 0.9032], ["Y", 0.1159, 0.0276, 0.8815], ["O", 0.7819, 0.9173, 0.7504], ["O", 0.9972, 0.5952, 0.8543], ["Ca", 0.3963, 0.7336, 0.7027], ["O", 0.1597, 0.8499, 0.6194], ["Ca", 0.1927, 0.3457, 0.862], ["Y", 0.3279, 0.544, 0.9343], ["O", 0.4797, 0.6628, 0.7937], ["O", 0.6043, 0.8511, 0.6797], ["O", 0.6899, 0.0181, 0.8048], ["Y", 0.5837, 0.5357, 0.8152], ["O", 0.6802, 0.3505, 0.719], ["Y", 0.0326, 0.5118, 0.812], ["Y", 0.3105, 0.9425, 0.9382], ["O", 0.6983, 0.6883, 0.8501], ["O", 0.2941, 0.0814, 0.9073], ["O", 0.6762, 0.8536, 0.622], ["O", 0.5259, 0.1484, 0.7695], ["O", 0.8184, 0.642, 0.9631], ["Y", 0.3561, 0.3359, 0.644], ["Ca", 0.3657, 0.2077, 0.773], ["Ca", 0.2492, 0.0072, 0.7094], ["O", 0.9186, 0.3538, 0.9187], ["O", 0.6158, 0.3631, 0.8286], ["Ca", 0.8632, 0.3801, 0.8761], ["O", 0.5473, 0.6801, 0.9194], ["O", 0.7842, 0.711, 0.7895], ["O", 0.1725, 0.3198, 0.6216], ["O", 0.1987, 0.9723, 0.7796], ["O", 0.9794, 0.0515, 0.7922], ["O", 0.3785, 0.865, 0.9031], ["Y", 0.5505, 0.9957, 0.8767], ["Y", 0.957, 0.1932, 0.9326], ["Y", 0.5683, 0.1158, 0.7265], ["Y", 0.0008, 0.3162, 0.6472], ["Y", 0.1335, 0.2159, 0.7072], ["O", 0.8416, 0.154, 0.6198], ["Y", 0.8673, 0.1354, 0.7715], ["O", 0.1552, 0.5625, 0.7735], ["O", 0.4933, 0.5276, 0.6198], ["Y", 0.6394, 0.1978, 0.8077], ["O", 0.8054, 0.2464, 0.6723], ["O", 0.5078, 0.0056, 0.9596], ["Y", 0.9281, 0.7163, 0.7059], ["O", 0.0269, 0.5042, 0.6216], ["O", 0.1155, 0.3951, 0.687], ["Y", 0.5022, 0.6193, 0.8761], ["Ca", 0.2345, 0.6943, 0.8697], ["O", 0.8371, 0.686, 0.6224], ["Y", 0.6667, 0.0283, 0.6483], ["Ca", 0.0242, 0.9773, 0.6546], ["Y", 0.4721, 0.2796, 0.8672], ["O", 0.2375, 0.1461, 0.6715], ["O", 0.1072, 0.197, 0.9011], ["Ca", 0.2764, 0.4732, 0.7636], ["O", 0.0346, 0.0591, 0.961], ["O", 0.9695, 0.8397, 0.9039], ["Ca", 0.9134, 0.5288, 0.9405], ["O", 0.3551, 0.7096, 0.9606], ["O", 0.268, 0.1433, 0.8481], ["Y", 0.2869, 0.2425, 0.9347], ["O", 0.7936, 0.5259, 0.9026], ["O", 0.1142, 0.8059, 0.9601], ["O", 0.9973, 0.7052, 0.7476], ["O", 0.4821, 0.7877, 0.8552], ["Y", 0.6774, 0.3459, 0.6686], ["O", 0.9007, 0.5349, 0.6808], ["O", 0.622, 0.2156, 0.8834], ["Y", 0.0035, 0.6641, 0.6434], ["Y", 0.9198, 0.3468, 0.7117], ["Y", 0.659, 0.6849, 0.6486], ["Ca", 0.6753, 0.2055, 0.9321], ["Y", 0.5954, 0.8779, 0.9402], ["O", 0.4387, 0.4527, 0.9614], ["Y", 0.222, 0.9525, 0.8236], ["O", 0.7352, 0.8424, 0.9645], ["O", 0.4366, 0.5913, 0.7289], ["O", 0.3419, 0.1322, 0.9629], ["Y", 0.9755, 0.8931, 0.7651], ["Y", 0.6222, 0.705, 0.7592], ["O", 0.4581, 0.028, 0.8341], ["Ca", 0.6267, 0.5157, 0.9341], ["O", 0.7683, 0.1311, 0.7271], ["O", 0.0483, 0.2798, 0.7418], ["O", 0.9514, 0.106, 0.6763], ["O", 0.8394, 0.8019, 0.6757], ["Ca", 0.7807, 0.5104, 0.7627], ["O", 0.2365, 0.76, 0.8171], ["O", 0.6925, 0.366, 0.9603], ["Y", 0.3322, 0.0113, 0.6467], ["O", 0.84, 0.3524, 0.7867], ["O", 0.1321, 0.843, 0.6745], ["Y", 0.4661, 0.8347, 0.8139]]}, "structure_after_r2scan": {"lattice_angstrom": [[9.567, 5.524, 0.0], [-9.567, 5.524, 0.0], [0.0, 0.0, 48.167]], "sites_fractional": [["Ga", 0.0013, 0.4972, 0.584], ["Ga", 0.1684, 0.8379, 0.5823], ["Ga", 0.9997, 0.0002, 0.5743], ["Ga", 0.1652, 0.3305, 0.5841], ["Ga", 0.3337, 0.6665, 0.5761], ["Ga", 0.3391, 0.1679, 0.5816], ["Ga", 0.5012, 0.503, 0.5833], ["Ga", 0.668, 0.8335, 0.5848], ["Ga", 0.4996, 0.9999, 0.5843], ["Ga", 0.6679, 0.3351, 0.5871], ["Ga", 0.8306, 0.6663, 0.5843], ["Ga", 0.832, 0.1654, 0.583], ["N", 0.1664, 0.668, 0.5694], ["N", 0.3358, 0.0001, 0.5687], ["N", 0.1693, 0.1674, 0.5687], ["N", 0.3303, 0.4973, 0.5691], ["N", 0.5022, 0.8341, 0.5696], ["N", 0.5041, 0.3377, 0.5697], ["N", 0.6675, 0.6689, 0.5696], ["N", 0.8313, 0.9984, 0.5685], ["N", 0.6654, 0.1672, 0.5704], ["N", 0.8358, 0.5014, 0.5708], ["N", 0.9983, 0.8316, 0.5686], ["N", 0.0009, 0.332, 0.5695], ["Ga", 0.1647, 0.6662, 0.5283], ["Ga", 0.3345, 0.0002, 0.5287], ["Ga", 0.1692, 0.169, 0.5279], ["Ga", 0.3333, 0.498, 0.5283], ["Ga", 0.5022, 0.8356, 0.5285], ["Ga", 0.5024, 0.3347, 0.5294], ["Ga", 0.6671, 0.6671, 0.5293], ["Ga", 0.8308, 0.9999, 0.5279], ["Ga", 0.6661, 0.1678, 0.5299], ["Ga", 0.8326, 0.4992, 0.53], ["Ga", 0.999, 0.8305, 0.5279], ["Ga", 0.0001, 0.3333, 0.5292], ["N", 0.0, 0.5, 0.5153], ["N", 0.1667, 0.8333, 0.5153], ["N", 0.0, 0.0, 0.5153], ["N", 0.1667, 0.3333, 0.5153], ["N", 0.3333, 0.6667, 0.5153], ["N", 0.3333, 0.1667, 0.5153], ["N", 0.5, 0.5, 0.5153], ["N", 0.6667, 0.8333, 0.5153], ["N", 0.5, 0.0, 0.5153], ["N", 0.6667, 0.3333, 0.5153], ["N", 0.8333, 0.6667, 0.5153], ["N", 0.8333, 0.1667, 0.5153], ["Ga", 0.0, 0.5, 0.4747], ["Ga", 0.1667, 0.8333, 0.4747], ["Ga", 0.0, 0.0, 0.4747], ["Ga", 0.1667, 0.3333, 0.4747], ["Ga", 0.3333, 0.6667, 0.4747], ["Ga", 0.3333, 0.1667, 0.4747], ["Ga", 0.5, 0.5, 0.4747], ["Ga", 0.6667, 0.8333, 0.4747], ["Ga", 0.5, 0.0, 0.4747], ["Ga", 0.6667, 0.3333, 0.4747], ["Ga", 0.8333, 0.6667, 0.4747], ["Ga", 0.8333, 0.1667, 0.4747], ["N", 0.1667, 0.6667, 0.4614], ["N", 0.3333, 1.0, 0.4614], ["N", 0.1667, 0.1667, 0.4614], ["N", 0.3333, 0.5, 0.4614], ["N", 0.5, 0.8333, 0.4614], ["N", 0.5, 0.3333, 0.4614], ["N", 0.6667, 0.6667, 0.4614], ["N", 0.8333, 1.0, 0.4614], ["N", 0.6667, 0.1667, 0.4614], ["N", 0.8333, 0.5, 0.4614], ["N", 0.0, 0.8333, 0.4614], ["N", 1.0, 0.3333, 0.4614], ["Ga", 0.1667, 0.6667, 0.4207], ["Ga", 0.3333, 1.0, 0.4207], ["Ga", 0.1667, 0.1667, 0.4207], ["Ga", 0.3333, 0.5, 0.4207], ["Ga", 0.5, 0.8333, 0.4207], ["Ga", 0.5, 0.3333, 0.4207], ["Ga", 0.6667, 0.6667, 0.4207], ["Ga", 0.8333, 1.0, 0.4207], ["Ga", 0.6667, 0.1667, 0.4207], ["Ga", 0.8333, 0.5, 0.4207], ["Ga", 0.0, 0.8333, 0.4207], ["Ga", 1.0, 0.3333, 0.4207], ["N", 0.0, 0.5, 0.4075], ["N", 0.1667, 0.8333, 0.4075], ["N", 0.0, 0.0, 0.4075], ["N", 0.1667, 0.3333, 0.4075], ["N", 0.3333, 0.6667, 0.4075], ["N", 0.3333, 0.1667, 0.4075], ["N", 0.5, 0.5, 0.4075], ["N", 0.6667, 0.8333, 0.4075], ["N", 0.5, 0.0, 0.4075], ["N", 0.6667, 0.3333, 0.4075], ["N", 0.8333, 0.6667, 0.4075], ["N", 0.8333, 0.1667, 0.4075], ["Ga", 0.0, 0.5, 0.3668], ["Ga", 0.1667, 0.8333, 0.3668], ["Ga", 0.0, 0.0, 0.3668], ["Ga", 0.1667, 0.3333, 0.3668], ["Ga", 0.3333, 0.6667, 0.3668], ["Ga", 0.3333, 0.1667, 0.3668], ["Ga", 0.5, 0.5, 0.3668], ["Ga", 0.6667, 0.8333, 0.3668], ["Ga", 0.5, 0.0, 0.3668], ["Ga", 0.6667, 0.3333, 0.3668], ["Ga", 0.8333, 0.6667, 0.3668], ["Ga", 0.8333, 0.1667, 0.3668], ["N", 0.1667, 0.6667, 0.3535], ["N", 0.3333, 1.0, 0.3535], ["N", 0.1667, 0.1667, 0.3535], ["N", 0.3333, 0.5, 0.3535], ["N", 0.5, 0.8333, 0.3535], ["N", 0.5, 0.3333, 0.3535], ["N", 0.6667, 0.6667, 0.3535], ["N", 0.8333, 1.0, 0.3535], ["N", 0.6667, 0.1667, 0.3535], ["N", 0.8333, 0.5, 0.3535], ["N", 0.0, 0.8333, 0.3535], ["N", 1.0, 0.3333, 0.3535], ["H", 0.3333, 1.0, 0.3324], ["H", 0.1667, 0.1667, 0.3324], ["H", 0.3333, 0.5, 0.3324], ["H", 0.5, 0.8333, 0.3324], ["H", 0.6667, 0.6667, 0.3324], ["H", 0.6667, 0.1667, 0.3324], ["H", 0.8333, 0.5, 0.3324], ["H", 0.0, 0.8333, 0.3324], ["H", 1.0, 0.3333, 0.3324], ["Ga", 0.001, 0.4982, 0.0086], ["Ga", 0.1556, 0.8293, 0.9986], ["Ga", 0.0062, 0.0167, 0.9995], ["Ga", 0.1683, 0.337, 0.9966], ["Ga", 0.34, 0.6749, 0.9988], ["Ga", 0.3363, 0.1617, 0.9999], ["Ga", 0.4888, 0.4905, 0.9987], ["Ga", 0.6798, 0.8336, 0.0009], ["Ga", 0.5018, 0.002, 0.9985], ["Ga", 0.6665, 0.3345, 0.9977], ["Ga", 0.8255, 0.6605, 0.0009], ["Ga", 0.8236, 0.1604, 0.9999], ["N", 0.1682, 0.6689, 0.0129], ["N", 0.3287, 0.9899, 0.013], ["N", 0.1751, 0.1763, 0.0129], ["N", 0.3285, 0.5031, 0.0125], ["N", 0.5093, 0.8379, 0.0124], ["N", 0.5006, 0.3314, 0.013], ["N", 0.6581, 0.6569, 0.0136], ["N", 0.8383, 0.0046, 0.0147], ["N", 0.6626, 0.1689, 0.0134], ["N", 0.8339, 0.4989, 0.0143], ["N", 0.9936, 0.8371, 0.0123], ["N", 0.9984, 0.3287, 0.0125], ["Ga", 0.1698, 0.6699, 0.0543], ["Ga", 0.3333, 0.9988, 0.0533], ["Ga", 0.1683, 0.1684, 0.0533], ["Ga", 0.3327, 0.5001, 0.053], ["Ga", 0.502, 0.8349, 0.0531], ["Ga", 0.5003, 0.3333, 0.0532], ["Ga", 0.6644, 0.6648, 0.0537], ["Ga", 0.8342, 0.0004, 0.0542], ["Ga", 0.6654, 0.167, 0.0534], ["Ga", 0.8306, 0.4993, 0.0548], ["Ga", 0.9992, 0.8347, 0.0531], ["Ga", 0.0002, 0.3295, 0.054], ["N", 0.0, 0.5, 0.0672], ["N", 0.1667, 0.8333, 0.0672], ["N", 0.0, 0.0, 0.0672], ["N", 0.1667, 0.3333, 0.0672], ["N", 0.3333, 0.6667, 0.0672], ["N", 0.3333, 0.1667, 0.0672], ["N", 0.5, 0.5, 0.0672], ["N", 0.6667, 0.8333, 0.0672], ["N", 0.5, 0.0, 0.0672], ["N", 0.6667, 0.3333, 0.0672], ["N", 0.8333, 0.6667, 0.0672], ["N", 0.8333, 0.1667, 0.0672], ["Ga", 0.0, 0.5, 0.1078], ["Ga", 0.1667, 0.8333, 0.1078], ["Ga", 0.0, 0.0, 0.1078], ["Ga", 0.1667, 0.3333, 0.1078], ["Ga", 0.3333, 0.6667, 0.1078], ["Ga", 0.3333, 0.1667, 0.1078], ["Ga", 0.5, 0.5, 0.1078], ["Ga", 0.6667, 0.8333, 0.1078], ["Ga", 0.5, 0.0, 0.1078], ["Ga", 0.6667, 0.3333, 0.1078], ["Ga", 0.8333, 0.6667, 0.1078], ["Ga", 0.8333, 0.1667, 0.1078], ["N", 0.1667, 0.6667, 0.1211], ["N", 0.3333, 1.0, 0.1211], ["N", 0.1667, 0.1667, 0.1211], ["N", 0.3333, 0.5, 0.1211], ["N", 0.5, 0.8333, 0.1211], ["N", 0.5, 0.3333, 0.1211], ["N", 0.6667, 0.6667, 0.1211], ["N", 0.8333, 1.0, 0.1211], ["N", 0.6667, 0.1667, 0.1211], ["N", 0.8333, 0.5, 0.1211], ["N", 0.0, 0.8333, 0.1211], ["N", 1.0, 0.3333, 0.1211], ["Ga", 0.1667, 0.6667, 0.1618], ["Ga", 0.3333, 1.0, 0.1618], ["Ga", 0.1667, 0.1667, 0.1618], ["Ga", 0.3333, 0.5, 0.1618], ["Ga", 0.5, 0.8333, 0.1618], ["Ga", 0.5, 0.3333, 0.1618], ["Ga", 0.6667, 0.6667, 0.1618], ["Ga", 0.8333, 1.0, 0.1618], ["Ga", 0.6667, 0.1667, 0.1618], ["Ga", 0.8333, 0.5, 0.1618], ["Ga", 0.0, 0.8333, 0.1618], ["Ga", 1.0, 0.3333, 0.1618], ["N", 0.0, 0.5, 0.175], ["N", 0.1667, 0.8333, 0.175], ["N", 0.0, 0.0, 0.175], ["N", 0.1667, 0.3333, 0.175], ["N", 0.3333, 0.6667, 0.175], ["N", 0.3333, 0.1667, 0.175], ["N", 0.5, 0.5, 0.175], ["N", 0.6667, 0.8333, 0.175], ["N", 0.5, 0.0, 0.175], ["N", 0.6667, 0.3333, 0.175], ["N", 0.8333, 0.6667, 0.175], ["N", 0.8333, 0.1667, 0.175], ["Ga", 0.0, 0.5, 0.2157], ["Ga", 0.1667, 0.8333, 0.2157], ["Ga", 0.0, 0.0, 0.2157], ["Ga", 0.1667, 0.3333, 0.2157], ["Ga", 0.3333, 0.6667, 0.2157], ["Ga", 0.3333, 0.1667, 0.2157], ["Ga", 0.5, 0.5, 0.2157], ["Ga", 0.6667, 0.8333, 0.2157], ["Ga", 0.5, 0.0, 0.2157], ["Ga", 0.6667, 0.3333, 0.2157], ["Ga", 0.8333, 0.6667, 0.2157], ["Ga", 0.8333, 0.1667, 0.2157], ["N", 0.1667, 0.6667, 0.229], ["N", 0.3333, 1.0, 0.229], ["N", 0.1667, 0.1667, 0.229], ["N", 0.3333, 0.5, 0.229], ["N", 0.5, 0.8333, 0.229], ["N", 0.5, 0.3333, 0.229], ["N", 0.6667, 0.6667, 0.229], ["N", 0.8333, 1.0, 0.229], ["N", 0.6667, 0.1667, 0.229], ["N", 0.8333, 0.5, 0.229], ["N", 0.0, 0.8333, 0.229], ["N", 1.0, 0.3333, 0.229], ["H", 0.3333, 1.0, 0.2501], ["H", 0.1667, 0.1667, 0.2501], ["H", 0.3333, 0.5, 0.2501], ["H", 0.5, 0.8333, 0.2501], ["H", 0.6667, 0.6667, 0.2501], ["H", 0.6667, 0.1667, 0.2501], ["H", 0.8333, 0.5, 0.2501], ["H", 0.0, 0.8333, 0.2501], ["H", 1.0, 0.3333, 0.2501], ["Y", 0.878, 0.6778, 0.8703], ["O", 0.3214, 0.2264, 0.7288], ["O", 0.0237, 0.353, 0.8411], ["O", 0.486, 0.9805, 0.6222], ["Ca", 0.2098, 0.7652, 0.7642], ["Y", 0.5219, 0.4306, 0.7201], ["O", 0.0215, 0.9566, 0.7204], ["O", 0.2762, 0.5348, 0.89], ["Y", 0.7991, 0.9323, 0.7057], ["O", 0.5376, 0.449, 0.6736], ["O", 0.0155, 0.876, 0.8448], ["O", 0.4969, 0.0997, 0.6789], ["O", 0.3666, 0.8824, 0.727], ["O", 0.5278, 0.4374, 0.7698], ["Ca", 0.8267, 0.8824, 0.8233], ["O", 0.7161, 0.0235, 0.9085], ["O", 0.7245, 0.6261, 0.7284], ["O", 0.6717, 0.3414, 0.6244], ["O", 0.3417, 0.1653, 0.6191], ["Y", 0.9296, 0.8423, 0.9463], ["O", 0.7951, 0.1351, 0.9632], ["O", 0.1558, 0.3451, 0.9576], ["O", 0.4165, 0.438, 0.8465], ["O", 0.4376, 0.3862, 0.9038], ["Y", 0.115, 0.0213, 0.8814], ["O", 0.777, 0.9036, 0.7509], ["O", 0.9994, 0.588, 0.8553], ["Ca", 0.3953, 0.7237, 0.7034], ["O", 0.1548, 0.8448, 0.6196], ["Ca", 0.1912, 0.339, 0.8629], ["Y", 0.3281, 0.5388, 0.9342], ["O", 0.4789, 0.6521, 0.7946], ["O", 0.6003, 0.8382, 0.6798], ["O", 0.6879, 0.008, 0.8057], ["Y", 0.5796, 0.5239, 0.8156], ["O", 0.6761, 0.3372, 0.7191], ["Y", 0.0308, 0.5013, 0.8134], ["Y", 0.3096, 0.939, 0.9381], ["O", 0.6973, 0.6779, 0.8503], ["O", 0.2925, 0.077, 0.9075], ["O", 0.6732, 0.8463, 0.6224], ["O", 0.5237, 0.1375, 0.7697], ["O", 0.8176, 0.6391, 0.9634], ["Y", 0.35, 0.3277, 0.6448], ["Ca", 0.3622, 0.1949, 0.7729], ["Ca", 0.2447, 0.9948, 0.7097], ["O", 0.918, 0.3503, 0.9194], ["O", 0.612, 0.3516, 0.829], ["Ca", 0.8617, 0.3731, 0.8765], ["O", 0.5467, 0.6749, 0.9197], ["O", 0.7817, 0.6988, 0.7897], ["O", 0.1684, 0.3131, 0.6218], ["O", 0.1942, 0.9599, 0.7799], ["O", 0.9736, 0.0382, 0.7922], ["O", 0.3844, 0.8614, 0.9038], ["Y", 0.554, 0.9899, 0.8766], ["Y", 0.954, 0.1877, 0.9326], ["Y", 0.5627, 0.1029, 0.7266], ["Y", 0.9959, 0.3102, 0.6473], ["Y", 0.1274, 0.2025, 0.7072], ["O", 0.8377, 0.1473, 0.62], ["Y", 0.8604, 0.1207, 0.7717], ["O", 0.1567, 0.5521, 0.7755], ["O", 0.4885, 0.5198, 0.6204], ["Y", 0.6368, 0.1871, 0.8081], ["O", 0.7991, 0.2348, 0.6723], ["O", 0.5061, 0.0014, 0.9599], ["Y", 0.9254, 0.7039, 0.7063], ["O", 0.0267, 0.5007, 0.6218], ["O", 0.1087, 0.3814, 0.6872], ["Y", 0.5025, 0.612, 0.8763], ["Ca", 0.2382, 0.6904, 0.8698], ["O", 0.8363, 0.6859, 0.6224], ["Y", 0.6646, 0.0193, 0.6491], ["Ca", 0.0171, 0.9655, 0.6545], ["Y", 0.4708, 0.2724, 0.8678], ["O", 0.2316, 0.1338, 0.6714], ["O", 0.1046, 0.1889, 0.9015], ["Ca", 0.2714, 0.4602, 0.7635], ["O", 0.0323, 0.0537, 0.9612], ["O", 0.9741, 0.8322, 0.904], ["Ca", 0.9104, 0.5249, 0.9402], ["O", 0.3537, 0.7033, 0.9608], ["O", 0.2685, 0.1346, 0.8485], ["Y", 0.2836, 0.2368, 0.9347], ["O", 0.7899, 0.5195, 0.9027], ["O", 0.1146, 0.8034, 0.9606], ["O", 0.9938, 0.6919, 0.7481], ["O", 0.4818, 0.7803, 0.8556], ["Y", 0.673, 0.3364, 0.669], ["O", 0.8966, 0.5235, 0.6806], ["O", 0.6211, 0.2079, 0.8838], ["Y", 0.998, 0.6572, 0.6438], ["Y", 0.9123, 0.3297, 0.7119], ["Y", 0.6543, 0.6768, 0.6493], ["Ca", 0.6744, 0.201, 0.9323], ["Y", 0.5912, 0.8718, 0.94], ["O", 0.4378, 0.4482, 0.9619], ["Y", 0.2211, 0.9441, 0.8239], ["O", 0.7331, 0.839, 0.9645], ["O", 0.4339, 0.5801, 0.7293], ["O", 0.3393, 0.1278, 0.9631], ["Y", 0.9706, 0.8801, 0.7652], ["Y", 0.6183, 0.6909, 0.7598], ["O", 0.4569, 0.0163, 0.8343], ["Ca", 0.6246, 0.5101, 0.9342], ["O", 0.7609, 0.1154, 0.7272], ["O", 0.0406, 0.2657, 0.7416], ["O", 0.9424, 0.0922, 0.6765], ["O", 0.8361, 0.7889, 0.676], ["Ca", 0.7779, 0.4974, 0.7631], ["O", 0.2346, 0.7504, 0.8182], ["O", 0.6924, 0.362, 0.9606], ["Y", 0.3278, 0.0033, 0.6471], ["O", 0.8388, 0.3419, 0.7878], ["O", 0.1277, 0.8302, 0.6751], ["Y", 0.4644, 0.8251, 0.8141]]}, "definitions": "The barrier for holes is the channel's valence edge less the insulator's, and that for electrons is the insulator's conduction edge less the channel's. By our own rule, the glass's valence edge passes over one filled level for every 20 anions, which in oxides usually puts it 0.2 to 0.7 eV under the highest, and with nitrogen can put it further. Its conduction edge passes over up to as many empty levels that are spread over fewer than ten atoms.", "run_times": ["r²SCAN and HSE06 on the channel's crystal (4 atoms): 11 s on 16 vCPUs (Intel Xeon).", "melt, quench and vibrations of the glass with PET-MAD, 6 runs (101 atoms): 851 to 2,012 s each on 4 vCPUs (AMD EPYC, Intel Xeon).", "r²SCAN relaxation of the glass in the DFT code, 6 runs (101 atoms): 153 to 250 s each on 16 vCPUs (AMD EPYC, Intel Xeon).", "levels of the glass in the DFT code, once with HSE06 and twice with dielectric-dependent PBE0, 6 runs (101 atoms): 224 to 438 s each on 16 vCPUs (AMD EPYC, Intel Xeon).", "melt and quench of the insulator on the channel with PET-MAD, 10 runs (285 atoms): 1,092 to 7,835 s each on 16 vCPUs (AMD EPYC, Intel Xeon).", "r²SCAN relaxation of the stack in the DFT code, 10 runs (375 atoms): 367 to 908 s each on 16 vCPUs (AMD EPYC, Intel Xeon)."]}